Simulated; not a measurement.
{"formula": "KYbW2O8", "space_group": "C2/c", "property": "the electronic and static permittivities, Born charges and optical vibrations at Γ", "method": {"name": "the dielectric response, starting from the crystal as relaxed in PBE+U (U = 6.2 eV on W)", "program": "our DFT code", "as_run": ["Our DFT code calculated the response to a field and the vibrations at Γ by perturbation theory in PBE+U, for the relaxed crystal, in its magnetic order."], "in_general": "Perturbation theory gives the electronic permittivity and, except in most magnets, the Born charges. Where it can't take the ground state's functional, another stands in. Harmonic vibrations give the ions' part. Against measurements, r²SCAN's electronic permittivity was typically 5% off (HSE06's 2%), at worst 31% high or 66% low, and the top frequency 3%. Across 120 crystals, r²SCAN's static permittivity was typically 4% off below 20, and 21% above. Our DFT code gives the electrons' response and force constants. A repeat uses VASP. Our own scripts take slopes where runs give only forces or Berry phases, impose symmetry and sum rules, find the modes, and apply Gonze and Lee's formulas.", "caveats": ["In our tests r²SCAN's ε∞ was 7% above measurement in GaAs, but 29% in Cu₂O, whose band edge has d states."]}, "notes": ["Our DFT code calculated the response to a field and the vibrations at Γ by perturbation theory in PBE+U, for the relaxed crystal, in its magnetic order."], "caution": "Some of these results are doubtful; see the notes after them.", "values": {"electronic_permittivity": null, "static_permittivity": null, "refractive_index": null, "birefringence": null, "lowest_optical_vibration_at_Γ_in_cm⁻¹": null, "highest_vibration_at_Γ_without_the_longitudinal_shift_in_cm⁻¹": null, "highest_vibration_at_Γ_with_the_longitudinal_shift_in_cm⁻¹": null}, "structure": {"cell": {"a": 10.895, "b": 10.493, "c": 7.555, "beta": 131.23}, "sites": [["K", "4e", 0, 0.2059, 0.25], ["Yb", "4e", 0, 0.7752, 0.25], ["W", "8f", 0.197, 0.5013, 0.7318], ["O", "8f", 0.0182, 0.3911, 0.9641], ["O", "8f", 0.1332, 0.0918, 0.6925], ["O", "8f", 0.1913, 0.4283, 0.4453], ["O", "8f", 0.2121, 0.152, 0.1193]], "relaxed_in": "PBE+U (U = 6.2 eV on W)", "starting_structure": "a calculated one from the Materials Project"}, "notes_on_the_results": {"notes": ["This tool's values are printed only as calculated, and are too unsure to count as results. In PBE+U the gap is only 0.09 eV, under our limit of 0.1 eV, below which the response to a field may not be converged.", "Electronic permittivity ε∞, with the ions held: 9.75 along b, and from 8.46 to 18.03 in the plane of a and c, with a mean of 12.08. Well below the gap and above the vibrations, the mean gives a refractive index of 3.476, and the birefringence is 1.337. In PBE+U, whose gaps are usually too narrow, the least direct gap is only 0.10 eV, so the index and the figures that follow from it may be too large. In our tests r²SCAN's ε∞ was 7% above measurement in GaAs, but 29% in Cu₂O, whose band edge has d states.", "Born charges in e, as means over directions, with their range over an element's sites: K +1.22, Yb +7.18, W +6.83, O −3.35 to −2.30.", "The static permittivity is too unsure to count as a result. A vibration at Γ is imaginary, at 158i cm⁻¹, so in PBE+U the crystal would distort, unless zero-point motion or heat holds it. The ions' response holds only at a minimum. Moving the atoms along the vibration at 158i cm⁻¹ would lower the space group to Cc. From the electrons and the real vibrations alone, the static permittivity would be 20.3 along b, and from 20.1 to 33.9 in the plane of a and c, with a mean of 24.8.", "Optical vibrations at Γ, without the longitudinal shift, run from 158i to 895 cm⁻¹, and number 69. Other imaginary ones lie at 81i cm⁻¹. The lowest one's kinetic energy is 64% Yb and 28% O, and the highest one's 97% O. With the field that a long polar wave brings, the polar vibrations reach 888 cm⁻¹ at most, so the highest frequency is still the 895 of one that isn't polar.", "By site, the lowest vibration's kinetic energy is 64% Yb and 12% O4."], "on_the_method": {"caveats": ["This tool's values are printed only as calculated, and are too unsure to count as results.", "In PBE+U, whose gaps are usually too narrow, the least direct gap is only 0.10 eV, so the index and the figures that follow from it may be too large.", "The static permittivity is too unsure to count as a result. A vibration at Γ is imaginary, at 158i cm⁻¹, so in PBE+U the crystal would distort, unless zero-point motion or heat holds it.", "Other imaginary ones lie at 81i cm⁻¹."]}}, "run_times": {"this_calculation": ["Our DFT code, PBE+U DFPT Γ-point phonons, permittivity and Born charges with their ground state (24 atoms, 5×5×5 k-mesh, 6×6×6 k-mesh for the field's response in a reduced basis, spin-polarised): 3.7 h on 32 vCPUs (Intel Xeon)."]}}